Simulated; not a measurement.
{"formula": "SrZrTeO6", "space_group": "P-31c", "property": "Seebeck coefficient against doping and temperature", "of": {"carriers": "electrons"}, "method": {"name": "Boltzmann equation at a constant relaxation time, on r²SCAN's bands with spin–orbit coupling", "program": "The DFT code and BoltzTraP2 26.3.1", "known_error": "In our only tests with gaps over 1 eV in r²SCAN, on three oxides and TiCoSb, whose gaps reach 2.2 eV, it fell short of all 14 measured coefficients, typically by a third. Our checks add no k-points between the lines that a note describes, so a value can occasionally be off by several times what they show, above all where many bands cross near an edge, as in a supercell."}, "notes": ["Each mass is that of one parabolic band with as many electrons and the same conductivity or Seebeck coefficient.", "While one sign of carrier conducts, the coefficient depends on how the relaxation time changes with energy, and not on its length. The second set of values has scattering in proportion to the density of states, which in doped crystals missed measurements by more, nearly always falling short, and sometimes had the wrong sign.", "The highest power factor is sought among the dopings of 10¹⁷ to 10²¹ per cm³ that give the coefficient the carriers' own sign, and leave the Fermi level within 0.5 eV of the gap.", "Doping only moves the Fermi level in the static crystal's bands, which is crude at 10²¹ per cm³. Phonon drag and polarons are left out, and whether the crystal can be so doped or so heated isn't calculated.", "The remaining notes are on the crystal's structure and ground state.", "The gap in r²SCAN is typically 20 to 30% too narrow, by our tests."], "caution": "Some of these results are doubtful; see the notes after them.", "values": {"net_doping_per_cm3": [1e+18, 1e+19, 1e+20, 1e+21], "seebeck_coefficient_microvolt_per_K": {"300 K": [-505, -312, -150, -38], "600 K": [-619, -421, -233, -72], "900 K": [-671, -473, -278, -98]}, "seebeck_coefficient_with_scattering_by_density_of_states_microvolt_per_K": {"300 K": [-430, -235, -72, -29], "600 K": [-539, -343, -163, -50], "900 K": [-606, -408, -219, -67]}, "seebeck_coefficient_by_axis_microvolt_per_K": {"a": {"300 K": [-510, -316, -154, -39], "600 K": [-623, -425, -236, -73], "900 K": [-673, -475, -280, -98]}, "c": {"300 K": [-448, -251, -66, 52], "600 K": [-518, -320, -123, 55], "900 K": [-562, -363, -165, 3]}}, "conductivity_over_relaxation_time_1e18_per_ohm_m_s": {"300 K": [0.034, 0.33, 3.0, 22], "600 K": [0.028, 0.28, 2.7, 21], "900 K": [0.024, 0.24, 2.4, 19]}, "conductivity_over_relaxation_time_by_axis_1e18_per_ohm_m_s": {"a": {"300 K": [0.047, 0.46, 4.3, 33], "600 K": [0.04, 0.4, 3.9, 31], "900 K": [0.036, 0.36, 3.5, 29]}, "c": {"300 K": [0.0074, 0.071, 0.44, 0.24], "600 K": [0.0033, 0.031, 0.23, 0.28], "900 K": [0.0017, 0.017, 0.14, 0.3]}}, "fermi_level_above_the_conduction_band_bottom_eV": {"300 K": [-0.08, -0.02, 0.06, 0.24], "600 K": [-0.23, -0.11, 0.02, 0.23], "900 K": [-0.41, -0.23, -0.04, 0.21]}, "conductivity_mass_in_electron_masses": {"300 K": [0.84, 0.85, 0.93, 1.3], "600 K": [1.0, 1.0, 1.1, 1.3], "900 K": [1.2, 1.2, 1.2, 1.5]}, "seebeck_mass_in_electron_masses": {"300 K": [1.1, 1.1, 1.3, 1.3], "600 K": [1.3, 1.3, 1.4, 1.2], "900 K": [1.3, 1.3, 1.3, 1.2]}, "highest_power_factor_over_relaxation_time_1e10_W_per_m_K2_s": {"300 K": 7.4, "600 K": 17, "900 K": 24}, "doping_at_that_power_factor_per_cm3": {"300 K": 2e+20, "600 K": 3e+20, "900 K": 4e+20}, "seebeck_coefficient_at_that_power_factor_microvolt_per_K": {"300 K": -111, "600 K": -154, "900 K": -170}, "gap_of_these_bands_eV": 3.68}, "structure": {"cell": {"a": 5.418, "c": 10.512}, "sites": [["Sr", "2b", 0, 0, 0], ["Zr", "2c", "1/3", "2/3", 0.25], ["Te", "2d", "2/3", "1/3", 0.25], ["O", "12i", 0.0242, 0.3891, 0.6465]], "relaxed_in": "r²SCAN", "starting_structure": "a calculated one from the Alexandria database"}, "ground_state": {"method": "r²SCAN", "program": "dft", "energy_above_hull_meV_per_atom": 21, "magnetic_order": "none"}, "notes_on_the_results": {"notes": ["The bands have a gap of 3.68 eV, against a gap of 3.68 eV without spin–orbit coupling.", "Within 0.3 eV of their bottom, the conduction bands have minima at Γ (one valley) and at A (one valley, 0.09 eV higher). Valleys with a barrier of under 15 meV between them count as one. Where two bands cross, the interpolation can make the crossing look like a valley.", "The sums count the calculated bands' states within 1.2 eV of the band edges, with BoltzTraP2's limit on the Fermi function's argument (fd._FD_XMAX) set to 60. For the second set, our script finds the mean squared velocity at each energy in bins of 0.005 meV, on up to eight randomly shifted k-meshes.", "BoltzTraP2 interpolated the bands from 109 k-points that symmetry leaves distinct, and misses further points near the edges by about 2 meV. The crystal's lattice planes lie up to 10.5 Å apart, so each k-point near a band edge was put on a line of 16 across the zone, at right angles to those planes. As a check, the sums were repeated with lines of half as many, and with a Fourier series that is smoother from one line to the next, each time with other random shifts. That changes the given tables of Seebeck coefficients and conductivities by 3% or less, with a coefficient's size taken as at least 86 μV/K and at most 500.", "The values without an axis are for grains of all orientations side by side. It can conduct under 5% as well along c as it does at best, so the coefficient there is of little use."]}, "run_times": {"this_property": ["r²SCAN+SOC single point with band energies, 2 runs (18 atoms, 48 k-points): 17 s (bands at 28 k-points) and 24 s (bands at 47 k-points) on 16 vCPUs (AMD EPYC).", "r²SCAN+SOC single point with band energies (18 atoms, 48 k-points, bands at 80 k-points): 33 s on 16 vCPUs (Intel Xeon).", "BoltzTraP2, band interpolation and Boltzmann transport, 3 runs (18 atoms, 18 bands): from 20 s (57 irreducible k-points) to 27 s (109 irreducible k-points) on 4 vCPUs (AMD EPYC), summing to 72 s.", "BoltzTraP2, band interpolation and search for valleys (18 atoms, 18 bands, 35 irreducible k-points): 2 s on 4 vCPUs (AMD EPYC).", "Together these used 25 vCPU-minutes."]}}